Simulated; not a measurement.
{"material": "amorphous SiO₂/largely crystalline HfO₂ with an oxide layer of 75% W and 25% Pb", "family": "dipole layers between amorphous silica and largely crystalline hafnia", "design": {"dopant": "Pb", "codopant": "W", "share": 75}, "added_cations_1e14_per_cm2": {"Pb": 1.81, "W": 5.44}, "method": "Learned potentials made this structure. NEP89 quenched the two films, and PET-MAD relaxed them, and then, with every mass set to 25 u, melted the middle of the stack at 5000 K, held it at 3200 K for 4.5 ps, cooled it to 1400 K in 9 ps and then to 100 K, and relaxed it. r²SCAN at 500 eV (PAW, Γ point, dipole correction) then relaxed it for up to 12 steps, towards 0.12 eV/Å. Atoms tagged 0 stayed where the potentials put them, and those tagged 2 moved as one body. The undoped stacks' and crystalline oxides' values were calculated beforehand in the DFT code, with the same PAW files. A threshold shift is the vacuum step of a blank, which is the same stack with a layer of HfO₂, less this stack's.", "check_against_measurements": "This method missed its check: for six elements, differences between mean shifts were 0.32 V off, where 0.25 was allowed and predicting no change gives 0.44. That supports a large change's direction, and not its size. The other quantities are unchecked. No measured shift was compared for Pb. No measured shift was compared for W.", "limits": "There is no silicon channel, gate metal or fixed charge, and the layer was put at the interface by hand. The potentials have no explicit long-range electrostatics. PET-MAD's energies favour large dipoles more than r²SCAN's do, so it probably exaggerates differences between layers. The slab's free faces can set its gap. The melt's height is fixed by an assumed volume for each oxide, which the added thickness mostly repeats.", "note": "This is one small glass. Its step scatters from glass to glass by 0.6 to 1.2 V, depending on the layer, so only the mean of many is a prediction. A state's shares are as the DFT code divides it among the atoms, and another division would give other shares.", "zero_of_the_shifts": "The blank only adds HfO₂ to HfO₂, which should shift nothing, yet its vacuum step lies 0.26 ± 0.05 V from that of the stack with no layer, for an unknown cause. So the zero of these shifts is unsure by about that much, and those from the blank were mostly more negative than the measured ones.", "threshold_shift_of_all_cells_V": {"mean": -0.523, "standard_error": 0.065, "cells": 128, "mean_from_the_stack_with_no_layer": -0.258}, "r2SCAN": {"vacuum_step_hafnia_less_silica_eV": -2.396, "slab_gap_eV": 2.129, "highest_filled_state_shares": {"O": 0.83, "Si": 0.04, "Hf": 0.0, "W": 0.0, "Pb": 0.12}, "lowest_empty_state_shares": {"O": 0.38, "Si": 0.0, "Hf": 0.05, "W": 0.57, "Pb": 0.0}, "threshold_shift_V": 0.694, "largest_force_left_eV_per_angstrom": 0.044, "dopants": {"Pb": {"effective_coordination_number": 2.62, "oxygen_bond_angstrom": 2.232, "share_of_its_oxygens_on_Si": 0.6, "share_of_its_oxygens_on_Hf": 0.0}, "W": {"effective_coordination_number": 4.33, "oxygen_bond_angstrom": 1.821, "share_of_its_oxygens_on_Si": 0.12, "share_of_its_oxygens_on_Hf": 0.48}}, "Si_O_Si_bridges": 45, "oxygens_on_one_Si": 6, "O_O_bonds": 0}, "structure_from_the_learned_potentials": {"cell_angstrom": [10.5, 10.5, 30.0], "elements": "O O O O O Si Si Si Si O Si Si O O O O O O O O Si Si O O Si Si O O O O Si O O Si Si O O Si O O Si Si Si Si O Si O O O O O O Si Si O O O Si O O O O O Si O O O O O Si O O Hf O Hf Hf Hf Hf O O O O O O O O O O O Hf O O O O O O O O O O O O O O Hf Hf Hf O O O O O Hf Hf Hf O O O O O Hf Hf Hf Hf Hf Hf O Hf O Hf Hf O O O O O Hf Hf O O Hf O O O O O W W W O Pb O O W O O W O O O O O O Pb O W O O O O O O", "tags": "0110100111100100111001010110001111000011111110111000011100000000001110012211112111212112212221211212122112122121212112121221222211221111212221121111111111111111111111111111", "positions_angstrom": [[1.5, 6.109, 8.439], [10.258, 1.775, 11.458], [9.936, 9.432, 11.472], [9.453, 1.032, 5.112], [10.047, 6.922, 12.565], [4.208, 8.184, 6.117], [9.647, 2.476, 5.907], [9.42, 5.539, 13.129], [9.453, 7.885, 11.357], [3.705, 9.467, 10.366], [7.677, 4.23, 9.452], [3.072, 6.487, 8.305], [7.533, 4.379, 7.808], [10.011, 4.207, 12.42], [8.498, 3.562, 5.493], [2.8, 2.696, 7.431], [2.186, 1.458, 9.714], [1.329, 3.706, 10.629], [7.838, 7.772, 11.473], [9.347, 2.106, 7.47], [7.524, 4.675, 6.222], [10.284, 3.361, 11.055], [7.769, 8.031, 7.551], [4.08, 3.126, 10.246], [6.704, 9.218, 7.58], [0.436, 7.302, 8.755], [7.818, 5.569, 12.894], [3.265, 4.152, 5.347], [8.193, 6.123, 5.837], [9.105, 8.671, 5.311], [2.572, 2.674, 10.714], [5.431, 2.777, 12.436], [9.093, 0.493, 9.594], [5.475, 2.433, 10.798], [9.963, 10.041, 5.623], [0.976, 9.902, 5.104], [5.645, 8.907, 6.395], [2.952, 1.328, 8.296], [5.492, 0.814, 10.808], [2.814, 2.256, 12.274], [6.984, 6.386, 11.679], [2.751, 8.155, 10.444], [9.303, 0.43, 11.194], [4.071, 2.48, 13.265], [9.842, 7.148, 9.941], [2.338, 2.895, 5.874], [8.004, 0.648, 12.076], [3.55, 6.858, 9.799], [7.199, 5.533, 10.276], [3.351, 7.867, 7.47], [0.69, 3.065, 5.742], [9.98, 10.101, 7.245], [4.397, 5.188, 5.985], [4.938, 10.242, 9.719], [5.96, 9.199, 9.036], [5.488, 6.607, 12.108], [5.934, 4.643, 5.782], [2.359, 10.478, 5.719], [3.961, 5.355, 7.553], [3.424, 9.337, 5.297], [2.252, 0.192, 7.351], [2.692, 1.472, 5.124], [4.458, 0.77, 8.559], [8.807, 7.499, 6.444], [10.143, 7.243, 7.307], [4.354, 6.725, 5.37], [1.449, 8.427, 9.426], [9.203, 3.809, 9.918], [6.715, 3.014, 9.974], [9.003, 0.622, 8.027], [7.481, 0.161, 7.597], [2.423, 7.854, 11.966], [3.928, 5.072, 24.467], [5.078, 3.321, 24.892], [8.01, 8.319, 20.817], [5.618, 10.341, 19.381], [0.521, 10.314, 19.263], [7.805, 6.569, 17.196], [10.328, 3.331, 24.896], [9.731, 1.233, 19.898], [3.956, 6.792, 20.936], [0.943, 5.108, 19.548], [2.636, 3.329, 24.843], [1.476, 6.933, 21.23], [5.398, 5.072, 23.078], [8.381, 6.367, 19.068], [9.329, 6.685, 21.22], [5.397, 8.574, 23.076], [10.324, 10.33, 24.891], [0.206, 3.136, 19.615], [7.882, 10.328, 24.842], [7.924, 8.578, 22.884], [5.399, 1.576, 23.073], [5.931, 6.689, 17.471], [2.633, 10.326, 24.839], [6.159, 4.495, 19.133], [1.64, 1.617, 19.189], [2.677, 1.581, 22.884], [9.452, 3.506, 21.22], [2.675, 8.58, 22.879], [8.579, 3.53, 19.086], [5.075, 10.324, 24.889], [5.072, 6.822, 24.891], [6.719, 8.569, 19.327], [5.351, 6.95, 19.378], [1.263, 10.331, 23.366], [2.97, 1.58, 20.739], [7.926, 5.077, 22.886], [10.324, 6.827, 24.892], [4.418, 1.735, 19.155], [7.881, 6.831, 24.842], [5.686, 10.154, 17.32], [6.516, 3.325, 23.366], [8.024, 1.826, 20.784], [1.266, 3.331, 23.368], [0.16, 3.709, 17.439], [6.668, 6.685, 21.137], [7.928, 1.58, 22.885], [4.044, 1.237, 14.344], [7.885, 3.328, 24.843], [2.639, 5.195, 20.753], [3.925, 8.574, 24.464], [9.176, 8.577, 24.47], [8.057, 4.99, 20.754], [6.512, 6.824, 23.367], [9.179, 5.077, 24.47], [2.631, 6.829, 24.835], [3.931, 1.574, 24.467], [6.519, 0.517, 14.852], [0.082, 6.995, 19.632], [6.514, 10.326, 23.366], [0.147, 8.58, 23.08], [1.587, 3.256, 21.213], [7.042, 10.388, 21.112], [1.533, 8.474, 19.22], [6.826, 3.376, 21.301], [9.179, 1.58, 24.471], [2.927, 8.6, 20.732], [0.149, 1.583, 23.08], [2.676, 5.074, 22.882], [1.261, 6.828, 23.363], [1.892, 5.318, 15.943], [1.581, 10.335, 21.142], [0.147, 5.078, 23.078], [7.924, 4.6, 16.754], [8.355, 1.888, 16.656], [7.494, 2.981, 17.638], [9.881, 9.328, 15.827], [5.067, 10.435, 15.651], [1.389, 2.305, 15.485], [8.174, 1.821, 13.864], [4.15, 10.388, 20.883], [3.753, 5.305, 18.913], [4.599, 3.622, 18.772], [3.486, 0.784, 16.573], [10.307, 6.517, 17.413], [0.253, 5.122, 16.349], [7.002, 1.525, 19.02], [8.437, 8.236, 16.221], [9.787, 5.318, 14.744], [4.672, 8.905, 14.958], [3.965, 3.525, 20.599], [0.062, 10.168, 17.304], [3.75, 6.93, 13.431], [9.589, 8.906, 19.773], [3.044, 2.411, 15.84], [3.718, 3.574, 14.447], [3.228, 3.387, 17.377], [0.615, 8.346, 15.167], [4.266, 8.615, 19.163], [9.481, 0.033, 14.621], [5.681, 2.955, 17.197]]}, "structure_after_r2SCAN": {"cell_angstrom": [10.5, 10.5, 30.0], "elements": "O O O O O Si Si Si Si O Si Si O O O O O O O O Si Si O O Si Si O O O O Si O O Si Si O O Si O O Si Si Si Si O Si O O O O O O Si Si O O O Si O O O O O Si O O O O O Si O O Hf O Hf Hf Hf Hf O O O O O O O O O O O Hf O O O O O O O O O O O O O O Hf Hf Hf O O O O O Hf Hf Hf O O O O O Hf Hf Hf Hf Hf Hf O Hf O Hf Hf O O O O O Hf Hf O O Hf O O O O O W W W O Pb O O W O O W O O O O O O Pb O W O O O O O O", "tags": "0110100111100100111001010110001111000011111110111000011100000000001110012211112111212112212221211212122112122121212112121221222211221111212221121111111111111111111111111111", "positions_angstrom": [[1.5, 6.109, 8.439], [10.206, 1.812, 11.474], [9.887, 9.466, 11.49], [9.453, 1.032, 5.112], [9.992, 6.963, 12.531], [4.208, 8.184, 6.117], [9.647, 2.476, 5.907], [9.359, 5.575, 13.052], [9.411, 7.924, 11.32], [3.702, 9.461, 10.368], [7.623, 4.251, 9.438], [3.072, 6.487, 8.305], [7.533, 4.379, 7.808], [10.018, 4.244, 12.417], [8.498, 3.562, 5.493], [2.8, 2.696, 7.431], [2.165, 1.453, 9.706], [1.262, 3.729, 10.55], [7.795, 7.802, 11.417], [9.347, 2.106, 7.47], [7.524, 4.675, 6.222], [10.239, 3.388, 11.044], [7.769, 8.031, 7.551], [4.022, 3.162, 10.195], [6.704, 9.218, 7.58], [0.438, 7.309, 8.743], [7.769, 5.566, 12.781], [3.265, 4.152, 5.347], [8.193, 6.123, 5.837], [9.105, 8.671, 5.311], [2.512, 2.712, 10.657], [5.36, 2.859, 12.393], [9.116, 0.503, 9.587], [5.409, 2.463, 10.758], [9.963, 10.041, 5.623], [0.976, 9.902, 5.104], [5.645, 8.907, 6.395], [2.952, 1.328, 8.296], [5.422, 0.847, 10.823], [2.731, 2.364, 12.236], [6.924, 6.426, 11.608], [2.738, 8.159, 10.431], [9.266, 0.462, 11.186], [3.985, 2.619, 13.207], [9.83, 7.182, 9.922], [2.338, 2.895, 5.874], [7.918, 0.689, 11.987], [3.54, 6.858, 9.804], [7.105, 5.571, 10.209], [3.351, 7.867, 7.47], [0.69, 3.065, 5.742], [9.98, 10.101, 7.245], [4.397, 5.188, 5.985], [4.929, 10.245, 9.724], [5.967, 9.215, 9.047], [5.447, 6.67, 12.092], [5.934, 4.643, 5.782], [2.359, 10.478, 5.719], [3.961, 5.355, 7.553], [3.424, 9.337, 5.297], [2.252, 0.192, 7.351], [2.692, 1.472, 5.124], [4.458, 0.77, 8.559], [8.807, 7.499, 6.444], [10.143, 7.243, 7.307], [4.354, 6.725, 5.37], [1.446, 8.436, 9.411], [9.131, 3.843, 9.949], [6.66, 3.031, 9.951], [9.003, 0.622, 8.027], [7.481, 0.161, 7.597], [2.381, 7.856, 11.951], [3.647, 5.381, 24.329], [4.797, 3.63, 24.754], [7.736, 8.618, 20.684], [5.356, 10.647, 19.276], [0.236, 10.596, 19.116], [7.554, 6.78, 17.039], [10.047, 3.64, 24.758], [9.467, 1.519, 19.784], [3.674, 7.099, 20.793], [0.685, 5.4, 19.426], [2.355, 3.638, 24.704], [1.195, 7.235, 21.099], [5.117, 5.381, 22.94], [8.15, 6.606, 18.904], [9.041, 6.985, 21.075], [5.116, 8.883, 22.937], [10.043, 10.639, 24.752], [-0.062, 3.415, 19.469], [7.602, 10.637, 24.703], [7.644, 8.887, 22.746], [5.118, 1.884, 22.935], [5.698, 6.958, 17.357], [2.352, 10.634, 24.7], [5.917, 4.715, 18.959], [1.369, 1.889, 19.044], [2.396, 1.89, 22.745], [9.175, 3.816, 21.082], [2.394, 8.888, 22.74], [8.317, 3.781, 18.945], [4.794, 10.633, 24.75], [4.792, 7.131, 24.752], [6.444, 8.862, 19.209], [5.062, 7.278, 19.227], [0.982, 10.64, 23.227], [2.682, 1.868, 20.605], [7.645, 5.386, 22.748], [10.043, 7.136, 24.754], [4.158, 2.012, 19.062], [7.6, 7.14, 24.703], [5.506, 10.399, 17.24], [6.236, 3.634, 23.228], [7.762, 2.137, 20.651], [0.986, 3.64, 23.229], [-0.023, 3.953, 17.328], [6.391, 6.976, 20.982], [7.647, 1.889, 22.747], [3.934, 1.396, 14.305], [7.604, 3.637, 24.705], [2.37, 5.495, 20.612], [3.645, 8.882, 24.326], [8.895, 8.886, 24.331], [7.781, 5.28, 20.604], [6.232, 7.133, 23.228], [8.898, 5.386, 24.332], [2.351, 7.138, 24.696], [3.65, 1.883, 24.328], [6.344, 0.512, 14.705], [-0.191, 7.284, 19.493], [6.233, 10.635, 23.228], [-0.134, 8.888, 22.941], [1.305, 3.543, 21.077], [6.766, 10.687, 20.991], [1.257, 8.767, 19.088], [6.547, 3.678, 21.164], [8.899, 1.889, 24.332], [2.645, 8.905, 20.598], [-0.132, 1.892, 22.941], [2.396, 5.383, 22.743], [0.98, 7.137, 23.225], [1.77, 5.591, 15.871], [1.292, 10.631, 21.009], [-0.134, 5.387, 22.939], [7.624, 4.818, 16.608], [8.06, 2.111, 16.517], [7.213, 3.217, 17.498], [9.703, 9.49, 15.677], [4.878, 10.561, 15.56], [1.259, 2.486, 15.359], [7.949, 1.915, 13.731], [3.865, 10.676, 20.777], [3.508, 5.593, 18.781], [4.33, 3.894, 18.638], [3.29, 0.96, 16.499], [10.115, 6.78, 17.299], [0.13, 5.382, 16.265], [6.728, 1.802, 18.91], [8.248, 8.399, 16.023], [9.647, 5.426, 14.688], [4.423, 9.002, 14.98], [3.677, 3.822, 20.463], [-0.221, 10.374, 17.174], [3.703, 6.956, 13.403], [9.313, 9.194, 19.646], [2.901, 2.587, 15.758], [3.616, 3.732, 14.366], [2.968, 3.63, 17.279], [0.486, 8.526, 15.09], [3.983, 8.931, 19.027], [9.345, 0.189, 14.455], [5.397, 3.167, 17.05]]}, "run_times": ["melt and quench of 2 cells with the learned potential PET-MAD, 64 runs (172 atoms): 2,232 to 5,396 s each on 4 vCPUs (AMD EPYC, Intel Xeon).", "r²SCAN relaxation, 128 runs (172 atoms): 120 to 1,000 s each on 16 vCPUs (AMD EPYC, Intel Xeon).", "HSE06 single point, 4 runs (172 atoms): 479 to 562 s each on 16 vCPUs (AMD EPYC)."]}